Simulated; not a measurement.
{"formula": "Y3Co2Au", "space_group": "P4/mmm", "property": "Mössbauer parameters", "of": {"nucleus": "197Au"}, "method": {"name": "r²SCAN", "program": "dft", "known_error": "Those of linear gold(I) were 11 to 38% too small, and those of square-planar gold(III) up to 1.9 mm/s off, most of all where the measured one is near zero. These runs use the DFT code's usual PAW data, as the ground state did."}, "notes": ["The hyperfine field rests on the calculated magnetic order, leaves out its orbital and dipolar parts, which can be as large, and isn't given as a value. It has hardly been tested at this nucleus, and may be several times off.", "Spin–orbit coupling is left out, which can move the gradients at and beside Au. In our tests it moved some heavy elements' by next to nothing, and Bi's in Bi₂Se₃ by over half.", "The gradients are those of the magnetic state, whose order, uneven filling of the orbitals or slight distortion can give a site a gradient or an asymmetry that the structure's symmetry forbids.", "The line was fitted to shifts from −1.47 to +2.45 mm/s, so one outside that range may be further off.", "The remaining notes are on the crystal's structure and ground state.", "r²SCAN puts the magnetic metals Cr, Fe and Co too low in energy beside many of their compounds, so one that has been made can seem unstable, most of all where that element is among its competing phases.", "r²SCAN can give a metal moments that are too large, or that the real one lacks, and can choose the wrong order."], "structure": {"cell": {"a": 3.443, "c": 10.491}, "sites": [["Y", "1a", 0, 0, 0], ["Y", "2g", 0, 0, 0.3191], ["Co", "2h", 0.5, 0.5, 0.1649], ["Au", "1d", 0.5, 0.5, 0.5]], "relaxed_in": "r²SCAN", "starting_structure": "a calculated one from the Alexandria database"}, "values": {"sites": {"Au": {"isomer_shift_mm_per_s": null, "quadrupole_splitting_mm_per_s": -2.17, "Vzz_1e21_V_per_m2": -20.4, "asymmetry": 0, "Vzz_axis": "along c", "contact_hyperfine_field_T": null}}}, "ground_state": {"method": "r²SCAN", "program": "dft", "energy_above_hull_meV_per_atom": 41, "magnetic_order": "antiferromagnetic"}, "notes_on_the_results": {"notes": ["The parameters are for atoms at rest. Velocities are for the γ ray of 77.3 keV. The splitting has the sign of eQVzz, for the ground level's tabulated quadrupole moment Q of +547 mb (Stone, IAEA, INDC(NDS)-0833, 2021).", "At Au the isomer shift comes out as +6.21 mm/s.", "At Au, a coarser mesh of k-points changes the quadrupole splitting by 0.12 mm/s.", "At Au the calculation gives a contact hyperfine field of zero.", "By Löwdin's projections in the DFT code, Au's d orbitals hold 9.60 electrons, and dxy + dx²−y² − (dxz + dyz)/2 − dz² is +0.02, with z along the axis of Vzz. These counts move charge from anions to cations, so they compare only between sites with like neighbours, and to about 0.03 electron. A positive imbalance makes Vzz more positive, but uneven p orbitals, which aren't counted, often outweigh it.", "The isomer shift is against a source in Pt, from the density at the nucleus by a straight line that is fitted to the measured shifts of 12 sites. It misses those by nearly a fifth of their range, so the shift isn't given as a value."]}, "run_times": {"this_property": ["r²SCAN single point with electric field gradients (12 atoms, 784 k-points, spin-polarised): 6.1 min on 4 vCPUs (Intel Xeon).", "r²SCAN single point with electric field gradients on a coarser k-mesh as a check (12 atoms, 392 k-points, spin-polarised): 3.0 min on 4 vCPUs (Intel Xeon).", "r²SCAN single point (12 atoms, 392 k-points, spin-polarised): 28 s on 16 vCPUs (AMD EPYC).", "Together these used 44 vCPU-minutes."]}}